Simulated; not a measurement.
{"formula": "SrYAgS3", "space_group": "C2/m", "property": "Seebeck coefficient against doping and temperature", "of": {"carriers": "electrons"}, "method": {"name": "Boltzmann equation at a constant relaxation time, on r²SCAN's bands with spin–orbit coupling", "program": "The DFT code and BoltzTraP2 26.3.1", "known_error": "In our only tests with gaps over 1 eV in r²SCAN, on three oxides and TiCoSb, whose gaps reach 2.2 eV, it fell short of all 14 measured coefficients, typically by a third. Our checks add no k-points between the lines that a note describes, so a value can occasionally be off by several times what they show, above all where many bands cross near an edge, as in a supercell."}, "notes": ["Each mass is that of one parabolic band with as many electrons and the same conductivity or Seebeck coefficient.", "The values without an axis are for grains of all orientations side by side. In so low a symmetry the axes are the conductivity's principal ones, which are found anew at each doping and temperature.", "While one sign of carrier conducts, the coefficient depends on how the relaxation time changes with energy, and not on its length. The second set of values has scattering in proportion to the density of states, which in doped crystals missed measurements by more, nearly always falling short, and sometimes had the wrong sign.", "The highest power factor is sought among the dopings of 10¹⁷ to 10²¹ per cm³ that give the coefficient the carriers' own sign, and leave the Fermi level within 0.5 eV of the gap.", "Doping only moves the Fermi level in the static crystal's bands, which is crude at 10²¹ per cm³. Phonon drag and polarons are left out, and whether the crystal can be so doped or so heated isn't calculated.", "The remaining notes are on the crystal's structure and ground state.", "r²SCAN puts Cu's and Ag's filled d levels too high, so such a compound's gap is typically 0.6 to 1.1 eV too narrow, and can close."], "caution": "Some of these results are doubtful; see the notes after them.", "structure": {"cell": {"a": 17.332, "b": 3.971, "c": 8.362, "beta": 103.61}, "sites": [["Ag", "4i", 0.021, 0, 0.7119], ["Sr", "4i", 0.3668, 0, 0.9297], ["Y", "4i", 0.3354, 0, 0.4137], ["S", "2a", 0, 0, 0], ["S", "2d", 0, 0.5, 0.5], ["S", "4i", 0.1724, 0, 0.3614], ["S", "4i", 0.1802, 0, 0.819]], "relaxed_in": "r²SCAN", "starting_structure": "a calculated one, made by putting other elements into a structure from the Materials Project or the Crystallography Open Database and relaxing it with the learned potential PET-OMat"}, "values": {"net_doping_per_cm3": [1e+18, 1e+19, 1e+20, 1e+21], "seebeck_coefficient_microvolt_per_K": {"300 K": [-406, -216, -71, null], "600 K": [-498, -303, -129, null], "900 K": [-551, -356, -173, null]}, "seebeck_coefficient_with_scattering_by_density_of_states_microvolt_per_K": {"300 K": [-360, -173, -43, null], "600 K": [-447, -253, -86, null], "900 K": [-497, -302, -122, null]}, "seebeck_coefficient_by_axis_microvolt_per_K": {"best conducting": {"300 K": [-408, -217, -73, null], "600 K": [-501, -306, -133, null], "900 K": [-555, -362, -179, null]}, "second": {"300 K": [-406, -216, -71, null], "600 K": [-498, -303, -129, null], "900 K": [-551, -356, -172, null]}, "third": {"300 K": [-404, -213, -66, null], "600 K": [-489, -293, -114, null], "900 K": [-534, -338, -149, null]}}, "conductivity_over_relaxation_time_1e18_per_ohm_m_s": {"300 K": [0.061, 0.6, 5.7, null], "600 K": [0.058, 0.58, 5.5, null], "900 K": [0.056, 0.55, 5.3, null]}, "conductivity_over_relaxation_time_by_axis_1e18_per_ohm_m_s": {"best conducting": {"300 K": [0.08, 0.8, 7.7, null], "600 K": [0.078, 0.78, 7.5, null], "900 K": [0.076, 0.76, 7.4, null]}, "second": {"300 K": [0.076, 0.75, 7.1, null], "600 K": [0.073, 0.72, 6.9, null], "900 K": [0.069, 0.69, 6.6, null]}, "third": {"300 K": [0.026, 0.25, 2.3, null], "600 K": [0.024, 0.23, 2.1, null], "900 K": [0.021, 0.21, 1.9, null]}}, "undoped_seebeck_coefficient_microvolt_per_K": {"600 K": -214, "900 K": -185}, "undoped_seebeck_coefficient_with_scattering_by_density_of_states_microvolt_per_K": {"600 K": -699, "900 K": -472}, "undoped_seebeck_coefficient_by_axis_microvolt_per_K": {"best conducting": {"600 K": -1, "900 K": -50}, "second": {"600 K": -319, "900 K": -255}, "third": {"600 K": -1053, "900 K": -698}}, "undoped_conductivity_over_relaxation_time_1e18_per_ohm_m_s": {"600 K": 5.9e-05, "900 K": 0.0044}, "undoped_conductivity_over_relaxation_time_by_axis_1e18_per_ohm_m_s": {"best conducting": {"600 K": 9.3e-05, "900 K": 0.0069}, "second": {"600 K": 6.8e-05, "900 K": 0.0051}, "third": {"600 K": 1.5e-05, "900 K": 0.0011}}, "undoped_carriers_of_each_sign_per_cm3": {"600 K": 610000000000000.0, "900 K": 4.9e+16}, "fermi_level_above_the_conduction_band_bottom_eV": {"300 K": [-0.06, 0.01, 0.14, null], "600 K": [-0.17, -0.04, 0.13, null], "900 K": [-0.3, -0.12, 0.1, null]}, "conductivity_mass_in_electron_masses": {"300 K": [0.46, 0.47, 0.5, null], "600 K": [0.49, 0.49, 0.51, null], "900 K": [0.51, 0.51, 0.53, null]}, "seebeck_mass_in_electron_masses": {"300 K": [0.51, 0.51, 0.53, null], "600 K": [0.52, 0.52, 0.53, null], "900 K": [0.53, 0.53, 0.54, null]}, "highest_power_factor_over_relaxation_time_1e10_W_per_m_K2_s": {"300 K": 3.3, "600 K": 9.2, "900 K": 16}, "doping_at_that_power_factor_per_cm3": {"300 K": 3e+19, "600 K": 9e+19, "900 K": 2e+20}, "seebeck_coefficient_at_that_power_factor_microvolt_per_K": {"300 K": -130, "600 K": -134, "900 K": -139}, "gap_of_these_bands_eV": 1.17}, "ground_state": {"method": "r²SCAN", "program": "dft", "energy_above_hull_meV_per_atom": 4, "magnetic_order": "none"}, "notes_on_the_results": {"notes": ["The bands have a gap of 1.17 eV, against a gap of 1.18 eV without spin–orbit coupling.", "Within 0.3 eV of their bottom, the conduction bands have minima at the zone-boundary point k = (1, 0, 0) (one valley). Here k is in the reciprocal axes of the conventional cell. Valleys with a barrier of under 15 meV between them count as one. Where two bands cross, the interpolation can make the crossing look like a valley.", "The sums count the calculated bands' states within 1.2 eV of the band edges, with BoltzTraP2's limit on the Fermi function's argument (fd._FD_XMAX) set to 60. For the second set, our script finds the mean squared velocity at each energy in bins of 0.005 meV, on up to eight randomly shifted k-meshes.", "BoltzTraP2 interpolated the bands from 456 k-points that symmetry leaves distinct, and misses further points near the edges by about 1 meV. The crystal's lattice planes lie up to 8.4 Å apart, so each k-point near a band edge was put on a line of 16 across the zone, at right angles to those planes. As a check, the sums were repeated with lines of half as many, and with a Fourier series that is smoother from one line to the next, each time with other random shifts. That changes the given tables of Seebeck coefficients and conductivities by 1% or less, with a coefficient's size taken as at least 86 μV/K and at most 500.", "The undoped values hang on the gap, and the coefficient above all on the assumption that electrons and holes have the same relaxation time. At 600 and 900 K they hold only for a perfect crystal, since a real one's defects can outnumber so few carriers. At 300 K so few carriers cross the gap that they aren't given.", "A null Seebeck coefficient at one doping is where the Fermi level would lie over 0.5 eV beyond the gap, which wasn't calculated."]}, "run_times": {"this_property": ["r²SCAN+SOC single point with band energies, 3 runs (12 atoms, 36 k-points): from 33 s (bands at 92 k-points) to 55 s (bands at 104 k-points) on 16 vCPUs (AMD EPYC), summing to 2.1 min.", "r²SCAN+SOC single point with band energies (12 atoms, 36 k-points, bands at 244 k-points): 3.1 min on 16 vCPUs (Intel Xeon).", "BoltzTraP2, band interpolation and Boltzmann transport, 3 runs (12 atoms, 8 bands): from 10 s (320 irreducible k-points) to 13 s (456 irreducible k-points) on 4 vCPUs (AMD EPYC), summing to 35 s.", "BoltzTraP2, band interpolation and search for valleys (12 atoms, 8 bands, 218 irreducible k-points): 3 s on 4 vCPUs (AMD EPYC).", "Together these used 86 vCPU-minutes."]}}